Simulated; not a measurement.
{"formula": "CuSnAs2", "space_group": "Pmn2_1", "property": "Bader charges", "method": {"name": "r²SCAN, with Bader's analysis of the density", "program": "our DFT code", "known_error": "In our tests on over 100 crystals, our DFT code's and VASP's mean charges of an element differed by 0.01 e in the median, and by about 0.3 e at most, in perchlorates, where our DFT code's match a calculation with all the electrons."}, "notes": ["Sites are numbered by element in the order of the structure's list, and are given only where an element's atoms differ by 0.05 e or more.", "A Bader charge is not an oxidation state: in a salt it's usually smaller, and in an alloy it also counts how the atoms share the space.", "Our own script averages the atoms' charges, and gives any maximum of the density on a bond between two like atoms of a non-metal or metalloid to those atoms.", "Electrons between the atoms, as in an electride, count as an atom's unless the density has a maximum there.", "The values leave out spin–orbit coupling."], "values": {"mean_charges_e": {"Cu": 0.22, "Sn": 0.74, "As": -0.48}, "charges_of_unlike_sites_e": {"As1": -0.57, "As2": -0.38}, "mean_basin_volumes_Å3": {"Cu": 15.7, "Sn": 25.0, "As": 27.1}}, "structure": {"cell": {"a": 4.121, "b": 8.253, "c": 5.581}, "sites": [["Cu", "2a", 0, 0.1146, 0], ["Sn", "2a", 0, 0.6465, 0.0409], ["As", "2a", 0, 0.353, 0.2387], ["As", "2a", 0, 0.9101, 0.2993]], "relaxed_in": "r²SCAN", "starting_structure": "a calculated one from the Alexandria database"}, "ground_state": {"method": "r²SCAN", "program": "our DFT code", "energy_above_hull_meV_per_atom": 74, "magnetic_order": "none"}, "run_times": {"this_property": ["Our DFT code, r²SCAN single point with Bader charges (8 atoms, 480 k-points): 26 s on 4 vCPUs (AMD EPYC)."]}}